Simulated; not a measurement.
{"formula": "BaZn3V2O8(OH)2", "space_group": "R-3m", "property": "refractive index and optical absorption", "method": {"name": "r²SCAN by independent particles, moved to HSE06's gap, without excitons, local fields, phonons or spin–orbit coupling", "program": "dft", "known_error": "In our tests on 54 crystals with direct gaps over 1.2 eV, it missed the refractive index measured below the gap by 3% on average, while Abbe numbers were about a quarter too high, and absorption near the edge was often only half the measured."}, "notes": ["The onsets share the error of HSE06's gap. In our tests on 35 oxides of early transition metals to which it gave over 4 eV, HSE06's gap was always wider than the measured one, mostly an edge of absorption, by 1.0 eV on average.", "Coordinates of k are in the reciprocal axes of the conventional cell.", "The remaining notes are on the crystal's structure and ground state.", "In our tests on thirteen oxides of pentavalent V, the gap in r²SCAN was from 13% narrower than the measured one to 30% wider, and more often wider."], "values": {"refractive_index_at_long_wavelengths": 1.95, "electronic_permittivity": 3.79, "refractive_index_at_589_nm": 1.99, "refractive_index_at_589_nm_by_polarisation": {"across c": 1.97, "along c": 2.02}, "birefringence_at_long_wavelengths": 0.05, "birefringence_at_589_nm": 0.05, "abbe_number": 31, "onset_of_direct_absorption_at_1_per_μm_eV": 4.84, "onset_above_band_gap_eV": 0.18, "onset_of_direct_absorption_at_10_per_μm_eV": 5.16, "direct_absorption_at_589_nm_per_μm": 0, "efficiency_of_an_ideal_solar_cell_0.5_μm_thick_by_direct_absorption_percent": 0.0}, "structure": {"cell": {"a": 5.941, "c": 20.941}, "sites": [["Ba", "3a", 0, 0, 0], ["Zn", "9d", 0.5, 0, 0.5], ["V", "6c", 0, 0, 0.4121], ["O", "6c", 0, 0, 0.2102], ["O", "6c", 0, 0, 0.3326], ["O", "18h", 0.1607, 0.8393, 0.562], ["H", "6c", 0, 0, 0.2577]], "relaxed_in": "r²SCAN", "starting_structure": "a measured one from the Crystallography Open Database"}, "ground_state": {"method": "r²SCAN", "program": "dft", "energy_above_hull_meV_per_atom": 0, "magnetic_order": "none"}, "notes_on_the_results": {"notes": ["Every transition is moved up by 1.40 eV, which makes the least direct gap 4.84 eV, as in HSE06. The band gap in HSE06 is 4.66 eV, and without phonons nothing is absorbed between the two.", "The transition across r²SCAN's least direct gap, at a point near k = (0.14, 0, 1.4), is weak: its Kane energy 2|p|²/m is 0.12 eV, as a mean over polarisations (0.18 across c and 0.00 along c). The first transition at that point whose mean Kane energy is 1 eV or more lies 1.83 eV higher.", "Some polarisation reaches 1 per μm at 4.84 eV, and at 5.07 eV all of them do, a spread of 0.23 eV. By axis, it is first reached at 4.84 eV across c and 5.07 eV along c.", "Up to 12 eV, the mean ε₂, smoothed, has peaks of 4.0 at 5.9 eV, 5.1 at 7.7 eV, 4.8 at 8.3 eV and 3.2 at 10.5 eV."]}, "run_times": {"this_property": ["HSE06 single point with band energies (18 atoms, 25 k-points, bands at 4 k-points): 19 s on 16 vCPUs (AMD EPYC).", "r²SCAN single point with independent-particle optics, 2 runs (18 atoms, 108 k-points): 16 s (1 k-point for the optics, 43 empty bands) and 5.0 min (64 empty bands) on 4 vCPUs (AMD EPYC).", "Together these used 26 vCPU-minutes."]}}